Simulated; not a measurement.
{"formula": "Nb9O21(PO4)", "space_group": "C2", "property": "band gap under pressure", "method": {"name": "r²SCAN, from cells of slightly less and more volume with the shape and atoms relaxed, at 0 K", "program": "dft", "known_error": "In our tests of r²SCAN on nine mostly stiff crystals without moments, the gap's dE/d ln V was on average 1.0 eV from the measured one and its dE/dP 7 meV per GPa, though a soft crystal's error per GPa can be many times that."}, "notes": ["The remaining notes are on the crystal's structure and ground state.", "The gap in r²SCAN is typically 20 to 30% too narrow, by our tests."], "caution": "Some of these results are doubtful; see the notes after them.", "structure": {"cell": {"a": 22.137, "b": 3.833, "c": 15.653, "beta": 135}, "sites": [["Nb", "2a", 0, 0, 0], ["Nb", "4c", 0.1091, 0.9504, 0.891], ["Nb", "4c", 0.1134, 0.9526, 0.4427], ["Nb", "4c", 0.1707, 0.4612, 0.7841], ["Nb", "4c", 0.2182, 0.9632, 0.3273], ["P", "2b", 0, 0.207, 0.5], ["O", "2a", 0, 0.4699, 0], ["O", "4c", 0.0108, 0.9468, 0.2911], ["O", "4c", 0.0505, 0.4257, 0.6156], ["O", "4c", 0.0529, 0.9592, 0.9369], ["O", "4c", 0.065, 0.9882, 0.5145], ["O", "4c", 0.1126, 0.4483, 0.8609], ["O", "4c", 0.116, 0.9632, 0.1689], ["O", "4c", 0.1447, 0.4664, 0.4894], ["O", "4c", 0.1554, 0.9476, 0.8001], ["O", "4c", 0.1755, 0.9743, 0.3957], ["O", "4c", 0.2196, 0.4667, 0.7304], ["O", "4c", 0.2201, 0.9391, 0.0447], ["O", "4c", 0.2482, 0.9657, 0.6356]], "relaxed_in": "r²SCAN", "starting_structure": "a calculated one from the Materials Project"}, "values": {"gap_slope_with_pressure_meV_per_GPa": null, "gap_slope_with_log_volume_eV": null, "least_direct_gap_slope_with_log_volume_eV": null, "hydrostatic_bulk_modulus_GPa": 168}, "ground_state": {"method": "r²SCAN", "program": "dft", "energy_above_hull_meV_per_atom": 0, "band_gap_eV": 2.72, "magnetic_order": "none"}, "notes_on_the_results": {"notes": ["With 2% less and more volume (steps of 0.02 in ln V), and the shape and atoms relaxed, the pressure changes by +3.49 and −3.23 GPa, which is a bulk modulus of 168 GPa. Each 1% of volume changes a by 0.37%, b by 0.26% and c by 0.37%, and the angles too.", "The r²SCAN gap changes by +55 meV when squeezed and by −40 meV when stretched. Those make no single slope. The squeezed side alone gives a dE/d ln V of −2.73 eV and the stretched side −2.02, and neither counts as a result.", "The least direct gap changes by +66 meV when squeezed and by −44 meV when stretched. Those make no single slope. The squeezed side alone gives a dE/d ln V of −3.28 eV and the stretched side −2.19, and neither counts as a result."]}, "run_times": {"this_property": ["r²SCAN relaxation in a fixed cell, 7 runs (35 atoms, 80 k-points): from 75 s (5 steps) to 3.6 min (7 steps) on 16 vCPUs (Intel Xeon), summing to 18 min.", "r²SCAN single point with band energies, 3 runs (35 atoms, 24 k-points, bands at 21 k-points): 17 to 19 s each on 16 vCPUs (Intel Xeon), summing to 55 s.", "Together these used 5.0 vCPU-hours."]}}